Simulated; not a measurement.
{"fragment": "SiHCl3", "formula": "SiHCl3", "covered_by": "Si*, 12 in the cell, or 8.9 a nm²", "face": "Mo₃Si(110)", "about": "Part of a network of reactions for the thermal atomic layer deposition of Mo3Si on itself. The slab was cut from the crystal at rev-vdW-DF2's lattice (a = 4.891 Å), and is 6.7 Å thick, with its lowest 44% of atoms held and Si outermost. In rev-vdW-DF2 it had the lowest surface energy of 15 endings of 5 low-index faces that aren't polar, each in its smallest cell, at chemical potentials midway between those of the film's equilibria with its two neighbouring solids. In rev-vdW-DF2's tests of this slab with Cl, CO and an adatom, a finer k-mesh than the energies' moved an energy of adsorption by up to 0.008 eV (0.5%), a wider cell (where the site was the same) by 0.005 eV (0.3%), and more held layers by 0.05 eV (3.1%), where the percentages are of those energies' mean size.", "method": "Plane-wave PAW DFT in our DFT code. rev-vdW-DF2 made the structures and vibrations, from starts that learned potentials proposed, and r²SCAN+rVV10, optB88-vdW and RPBE are single points on those structures. optB88-vdW is close kin to rev-vdW-DF2, so their agreement shows little. RPBE has no dispersion, so it binds large fragments too weakly, to the slab and to each other. A star marks what is adsorbed. Energies are electronic, with no zero-point energy unless they say so. PET-MAD ran with D3 dispersion. The slab is Mo48Si24, with its lowest 32 atoms held, in a cell of 1.35 nm² by 25 Å, with a dipole correction. Its k-mesh is 2×2 shifted for structures and 3×3 shifted for energies, which are extrapolated from a Gaussian smearing of 0.2 eV. Each energy had a search for lower electronic states. rev-vdW-DF2's also tested for a magnet, and the other methods have spin only where it found one. In a bond or a structure the slab's atoms are marked (s) and the layer's (l), and z is from the slab's highest atom under the layer alone. Atoms count as bonded within 1.22 times the sum of their covalent radii plus 0.1 Å, and hollows of different stacking aren't told apart. Wavenumbers are with the slab held still, so by the reduced mass the stretch of a bond to one of its atoms is too low, by up to about half where that atom is much the lighter. The layer is held still too, so the stretch of a heavy atom's bond to one of its light atoms can be several times too low. The layer serves as the surface. Its atoms stay near their places in the lowest arrangement found in which all touch the slab, and none of the slab's moves by over about 1.8 Å. Each energy is taken against that layer alone. Whatever the equation names is added to the whole layer. Whether such a layer would form, or last at a process's temperature, isn't tested here.", "the_layer_alone_in_rev-vdW-DF2": {"copies_by_their_bonds": {"Si to 3 Mo and 2 Si": 6, "Si to 2 Mo and 2 Si": 4, "Si to 3 Mo and 1 Si": 2}, "contacts_of_bonding_length_between_copies": {"Si–Si": 9}}, "known_errors": ["Against 9 binding energies of H, O and small molecules on Ru, Rh and Ir, derived from measurements, the mean absolute error was 0.33 eV (29% of the mean size) in rev-vdW-DF2, 0.49 (43%) in r²SCAN+rVV10, 0.33 (29%) in optB88-vdW and 0.29 (25%) in RPBE. In rev-vdW-DF2, all of them were too strong. RPBE's error is mostly that of NH₃ and two alkanes, which it binds too weakly or not at all. In rev-vdW-DF2, 7 differences between them of over 0.2 eV (0.61 on average) were 25% off, and 100% had the right sign. So rev-vdW-DF2 missed our pass mark (0.2 eV and 25%, with differences under 50% off and 85% right in sign). Trends between faces are barely tested. No measured case had a halogen, a precursor or a large ligand, or was on Mo or a compound.", "That check is of clean faces. Among spectators only two values were checked, water's binding among O on Ru and CO's barrier to burning among O on Rh (with 0.44 of a layer, against the measured 0.5), and the mean absolute error was 0.18 eV (20% of the mean size) in rev-vdW-DF2, 0.33 (37%) in r²SCAN+rVV10, 0.18 (21%) in optB88-vdW and 0.27 (30%) in RPBE. These are too few for a pass.", "A lower arrangement may exist. A fragment that is no step's reactant has seldom had such a start.", "Of 161 random states and tops on covered faces, a search twice as long from another seed found one lower by over 0.1 eV for 29 (18%), by 1.12 eV at most, and only a higher one for 25. It found one for 1 of the 2 that had none.", "In 14 random cases with no spin in the narrower cells, VASP's r²SCAN+rVV10 gave the saddles' heights over their two ends within 0.008 eV of this program's on average (1.0% of their mean size), and 0.04 eV at worst."], "search": "The learned potential PET-MAD relaxed 112 starts, and then 64 changes to the lowest. The starts brought the free molecule down onto the layer, so a lower form may lie behind a barrier. Another learned potential relaxed the lowest again, with more starts. DFT relaxed 5 of the proposed structures.", "reaction": "SiHCl3(g) → SiHCl3*", "its_energy_eV": {"covered": {"rev-vdW-DF2": -0.47, "r²SCAN+rVV10": -0.48, "optB88-vdW": -0.6, "RPBE": 0.24, "range": "0.84 eV, 188% of their mean size (0.13 eV without RPBE)", "signs": "differ, but only by RPBE's"}, "clean": {"rev-vdW-DF2": -0.49, "r²SCAN+rVV10": -0.52, "optB88-vdW": -0.56, "RPBE": 0.21}}, "rise_from_the_clean_face_eV": {"rev-vdW-DF2": 0.01, "r²SCAN+rVV10": 0.04, "optB88-vdW": -0.04, "RPBE": 0.04, "range": "0.08 eV, of values near zero (0.08 eV without RPBE)", "signs": "differ"}, "in_rev-vdW-DF2": {"bonded": "no bond to the slab", "bonded_on_the_clean_face": "H to 1 Mo", "bonds_to_the_slab_Å": "none, and the nearest contact is 3.76 Å", "own_bonds_Å": {"Cl1–Si2": 2.05, "Si2–H3": 1.48, "Si2–Cl4": 2.05, "Si2–Cl5": 2.05}, "bader_charge_e": -0.05, "bader_charges_e": {"Cl1": -0.75, "Si2": 2.8, "H3": -0.61, "Cl4": -0.75, "Cl5": -0.74}, "work_function_eV": {"the_layer_alone": 4.97, "with_it": 4.73}, "wavenumbers_cm-1": "12 15 22 39 42 44 163 165 236 467 561 562 763 766 2235", "structure_Å": "Cl1 0.00 0.00 3.50; Si2 1.19 -1.35 4.48; H3 1.41 -0.90 5.87; Cl4 2.99 -1.50 3.53; Cl5 0.27 -3.18 4.50"}, "notes": ["SiHCl3* is bound differently on the clean face (H to 1 Mo), so the two faces' values are of unlike states."], "run_times": ["a search for a fragment's layers with the learned potential PET-MAD (104 atoms): 2,033 s on 16 vCPUs (AMD EPYC).", "anneals by molecular dynamics, and relaxations with a learned potential, and not DFT (84 atoms): 94 s on one shared H100.", "relaxations with a learned potential, and not DFT, 2 runs (84 to 89 atoms): 1 to 21 s each on one shared H100.", "rev-vdW-DF2 relaxation of a slab in our DFT code, 9 runs (84 to 89 atoms): 54 to 221 s each on 16 vCPUs (AMD EPYC, Intel Xeon).", "rev-vdW-DF2 single point on a slab in our DFT code, with a search for lower electronic states, 4 runs (84 to 89 atoms): 22 to 727 s each on 16 vCPUs (AMD EPYC, Intel Xeon).", "a search for a fragment's poses with the learned potential PET-MAD (89 atoms): 559 s on 16 vCPUs (Intel Xeon).", "r²SCAN+rVV10 single point on a slab in our DFT code, with a search for lower electronic states, 2 runs (84 to 89 atoms): 169 to 233 s each on 16 vCPUs (AMD EPYC, Intel Xeon).", "optB88-vdW single point on a slab in our DFT code, with a search for lower electronic states, 2 runs (84 to 89 atoms): 53 to 70 s each on 16 vCPUs (AMD EPYC, Intel Xeon).", "RPBE single point on a slab in our DFT code, with a search for lower electronic states, 2 runs (84 to 89 atoms): 34 to 61 s each on 16 vCPUs (AMD EPYC, Intel Xeon).", "rev-vdW-DF2 force constants of an adsorbate by finite differences in our DFT code (89 atoms): 688 s on 16 vCPUs (Intel Xeon)."]}